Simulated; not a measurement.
{"formula": "In3Te", "space_group": "Imma", "property": "dilute substitutional solute", "of": {"solute": "Si"}, "method": {"name": "r²SCAN+rVV10 supercell, relaxed in a fixed cell and corrected for its strain", "program": "dft", "known_error": "In pure non-magnetic metals, plain r²SCAN missed 22 measured heats of solution by 0.13 eV on average and up to 0.5, 32 changes of volume by 0.6 Å³ and up to 3.8, with transition metals' the worst, and 18 bindings with a vacancy by 0.07 eV and up to 0.2, and all three heats at saturation were 0.3 to 0.7 eV too high; no compound was checked."}, "notes": ["One atom of Si took the place of one of Te or In in a supercell of 48 atoms that repeats every 11.4 Å, and the atoms were relaxed in the fixed cell. Each of three unlike sites was calculated.", "An element's sites are numbered in the order in which the structure lists them.", "The values leave out spin–orbit coupling."], "caution": "The crystal's structure or ground state is in some doubt; see the notes after the results.", "values": {"heat_of_solution_from_its_element_eV": null, "heat_of_solution_at_saturation_eV": null, "change_of_volume_Å3_per_solute_atom": null}, "structure": {"cell": {"a": 8.324, "b": 8.37, "c": 6.52}, "sites": [["In", "4e", 0, 0.25, 0.0958], ["In", "8g", 0.25, 0.0135, 0.25], ["Te", "4e", 0, 0.25, 0.6383]], "relaxed_in": "r²SCAN+rVV10", "starting_structure": "a calculated one from the Alexandria database"}, "ground_state": {"method": "r²SCAN+rVV10", "program": "dft", "energy_above_hull_meV_per_atom": 54, "magnetic_order": "none"}, "notes_on_the_results": {"notes": ["With the Si on In2, a check fails. Of the 31 atoms over 5.2 Å away, it moves 1 by more than the 0.5 Å that is allowed. The largest such move is In's 0.58 Å, so the supercell may be too small for it, or the crystal unstable. So the numbers below are only as calculated, and none counts as a value.", "Its heat of solution on Te is 0.54 eV, counted from Si (space group Fd-3m). By these energies the host lies above a mixture of other phases, and so can't grow in equilibrium. The conditions that those would set stand in for its growth, with a chemical potential, counted from the element at 0 K, of −0.88 eV for Te. The heat would be 1.00 eV on In1 and 1.26 eV on In2. None of the compounds of Si that were calculated would form first in that growth, so the heat at saturation is the same. The higher the heat at saturation, the less dissolves. The host lies 54 meV per atom above its competing phases of other formulas, and is taken as level with them for the chemical potentials, which is a convention: setting them by the host and some of those phases could move a heat by many times that much.", "With the Si on Te, relaxing moves the nearest atoms: 6 In by 0.19 to 0.34 Å inwards. The Si ends 0.13 Å off the site, and as nearest neighbours has 6 In at 2.77 to 3.22 Å. By the cell's stress and the host's bulk modulus, each atom of Si would shrink the crystal by 15.3 Å³, or 54% of a mean atom's volume. For the fixed cell's strain, 0.01 eV has been taken off its energy there. This state has no moments, and no run started with one on the solute.", "On In1 the Si would change the volume by −9.9 Å³, and has 2 Te at 2.65 to 3.42 Å and 4 In at 2.83 Å.", "No site between the atoms was calculated. Each cell was relaxed again after the Si had been pushed 0.3 Å off its place, so that no symmetry could hold it. That gained no more than 0.02 eV. A lower form may still have been missed. Zero-point motion and the entropy of vibrations are left out.", "The remaining notes are on the crystal's structure and ground state.", "The crystal's relaxation moved far from the starting structure.", "The crystal's relaxation began in space group Pnma with 16 atoms in the primitive cell, and ended within 0.03 Å of the higher symmetry of space group Imma."]}, "run_times": {"this_property": ["Choice of a supercell: 3 s on 16 vCPUs (AMD EPYC).", "r²SCAN+rVV10 single point (8 atoms, 750 k-points): 32 s on 4 vCPUs (AMD EPYC).", "r²SCAN+rVV10 single point, 8 runs: from 13 s (8 atoms, 750 k-points) to 6.0 min (48 atoms, 5×5×5 k-mesh) on 16 vCPUs, summing to 27 min.", "r²SCAN+rVV10 relaxation in a fixed cell, 9 runs (48 atoms, 18 k-points): from 40 s (5 steps) to 3.0 min (6 steps) on 16 vCPUs, summing to 16 min.", "Together these used 11 vCPU-hours.", "Its runs, timed or not, include those on the perfect crystal, but not any shared ones behind its elements' energies and its competing phases."]}}